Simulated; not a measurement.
{"formula": "NaAg2ICl8", "space_group": "P2/m", "property": "relaxed structure and formation energy", "method": {"name": "r²SCAN+rVV10", "program": "dft", "known_error": "On layered crystals in our tests, it missed measured formation enthalpies by 0.08 eV per atom and volumes by 1.9% on average. Its competing phases and elements may have used any of our builds. Put on one zero, their energies agreed within 0.13 meV per atom in nine of ten, but about one magnetic run in fifty ended in another state."}, "notes": ["The values with spin–orbit coupling rest on a further run, with no atom moved and the spins started along c. All the others leave it out.", "The hull is built from a list of measured and predicted phases of these elements, in the same method. Most of those were relaxed by a learned potential and then loosely by DFT, which in a few left the potential's cell as it was.", "In our tests the cohesive energies of 22 transition metals missed by 0.4 eV per atom on average, and a compound carries its elements' errors in proportion.", "A label such as Cl1 counts that element's sites, in the structure's order.", "The formation energy is relative to bcc Na, fcc Ag, solid I₂ and Cl₂ molecules.", "Our list of phases has no other structure of this formula, so none was compared.", "Its gap is called direct or indirect in the zone of the magnetic cell, which is twice as large as the crystal's primitive cell and folds its bands.", "Without a U, the gap in r²SCAN+rVV10 of a compound with moments on an open d shell can be several times too narrow.", "r²SCAN+rVV10 can choose the wrong magnetic order, or give one to a crystal that really has none."], "caution": "Some of these results are doubtful; see the notes after them.", "values": {"formation_energy_eV_per_atom": -0.727, "energy_above_hull_meV_per_atom": 37, "cohesive_energy_eV_per_atom": 2.35, "band_gap_eV": 0.55, "gap_is_direct": true, "least_direct_gap_eV": 0.55, "density_g_per_cm3": 3.33, "volume_Å3_per_atom": 26.96, "magnetic_order": "antiferromagnetic", "kind_of_order_is_decided_in_this_method": true, "net_moment_μB_per_formula_unit": 0.0, "formation_energy_with_spin_orbit_eV_per_atom": -0.728, "band_gap_with_spin_orbit_eV": 0.54, "dimensions_of_bonding": 2, "is_polar": false, "nearest_neighbours_Å": {"Ag–Cl": 2.47, "I–Cl": 2.52, "Na–Cl": 2.65}, "neighbours": {"Na": "6 Cl (4 at 2.65 and 2 at 3.57 Å) [2 more Cl at 3.96 Å]", "Ag": "6 Cl (2 at 2.47, 2 at 2.49 and 2 at 3.03 Å) [AgCl₆ octahedron, uneven bonds, angles 83 to 96°]", "I": "4 Cl at 2.52 Å [ICl₄ square]", "Cl1": "2 Ag at 2.49 Å (97° apart) and 1 Na at 3.57 Å", "Cl2": "2 Ag at 2.47 Å (96° apart)", "Cl3": "1 I at 2.52 Å, 1 Na at 2.65 Å and 1 Ag at 3.03 Å"}, "shortest_distances_of_other_pairs_Å": {"Ag–Ag": 3.65, "Na–I": 3.68}, "lowest_mixture_of_other_formulas": [{"formula": "NaAgCl3", "space_group": "P2_1/c", "share_of_atoms": 0.417, "formation_energy_eV_per_atom": -1.205, "structure_is_by_analogy": true}, {"formula": "ICl3", "space_group": "P-1", "share_of_atoms": 0.333, "formation_energy_eV_per_atom": -0.355, "structure_is_from": "the Materials Project"}, {"formula": "Ag3Cl5", "space_group": "C2/m", "share_of_atoms": 0.222, "formation_energy_eV_per_atom": -0.621, "structure_is_by_analogy": true}, {"formula": "Cl2", "space_group": "Cmce", "share_of_atoms": 0.028, "formation_energy_eV_per_atom": -0.207, "structure_is_from": "the Materials Project"}], "energy_above_that_mixture_meV_per_atom": 37}, "structure": {"cell": {"a": 6.899, "b": 7.367, "c": 6.59, "beta": 105}, "sites": [["Na", "1a", 0, 0, 0], ["Ag", "2l", 0.5, 0.2523, 0.5], ["I", "1b", 0, 0.5, 0], ["Cl", "2m", 0.2735, 0, 0.54], ["Cl", "2n", 0.28, 0.5, 0.5575], ["Cl", "4o", 0.2699, 0.2622, 0.0412]], "relaxed_in": "r²SCAN+rVV10", "before_relaxation": {"source": "a calculated one from the Alexandria database", "space_group": "P2/m", "cell": {"a": 6.772, "b": 7.506, "c": 7.603, "beta": 92.77}, "sites": [["Na", "1a", 0, 0, 0], ["Ag", "2l", 0.5, 0.2507, 0.5], ["I", "1b", 0, 0.5, 0], ["Cl", "2m", 0.2957, 0, 0.6088], ["Cl", "2n", 0.2935, 0.5, 0.6018], ["Cl", "4o", 0.242, 0.2649, 0.113]]}}, "notes_on_the_results": {"notes": ["DFT reaches this structure both by itself and after a learned potential has taken the relaxation's first steps. No distortion of lower symmetry was looked for, except any that an order of spins or orbitals brings, so the crystal may be unstable against one.", "The crystal's relaxation moved far from the starting structure.", "Through its 6 Cl, Na shares edges with 4 Ag and 2 I. Through its 6 Cl, Ag shares edges with 2 Na and 2 Ag, and corners with 2 I. Through its 4 Cl, I shares edges with 2 Na, and corners with 4 Ag.", "The strongest bonds, judged by their lengths, form layers, and the shortest contact between those is Cl–Cl at 3.36 Å."]}, "run_times": {"relaxation_and_ground_state": ["The learned potential PET-MAD, first guess at the structure, which DFT may not use (12 atoms): 18 s on 4 vCPUs (AMD EPYC).", "r²SCAN+rVV10 single point, 7 runs (12 atoms): from 10 s (36 k-points, light settings) to 24 s (36 k-points, spin-polarised, light settings) on 4 vCPUs (Intel Xeon), summing to 2.1 min.", "r²SCAN+rVV10 single point, 25 runs (spin-polarised): from 6 s (12 atoms, 48 k-points, light settings) to 26 s (24 atoms, 20 k-points, light settings) on 16 vCPUs, summing to 5.5 min.", "r²SCAN+rVV10 relaxation, 9 runs (spin-polarised): from 7 s (12 atoms, 36 k-points, 2 steps) to 2.0 min (24 atoms, 72 k-points, 6 steps) on 16 vCPUs (Intel Xeon), summing to 6.1 min.", "r²SCAN+rVV10 single point with band energies, 3 runs (24 atoms, spin-polarised): from 29 s (3×3×3 k-mesh, bands at 12 k-points) to 79 s (72 k-points, bands at 77 k-points) on 16 vCPUs (Intel Xeon), summing to 2.5 min.", "r²SCAN+rVV10+SOC single point with band energies (24 atoms, 3×3×3 k-mesh, bands at 12 k-points): 73 s on 16 vCPUs (Intel Xeon).", "Together these used 4.3 vCPU-hours."]}}